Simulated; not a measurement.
{"material": "amorphous SiO₂/largely crystalline HfO₂ with an oxide layer of In", "family": "dipole layers between amorphous silica and largely crystalline hafnia", "design": {"dopant": "In", "codopant": null, "share": 50}, "added_cations_1e14_per_cm2": {"In": 7.26}, "method": "Learned potentials made this structure. NEP89 quenched the two films, and PET-MAD relaxed them, and then, with every mass set to 25 u, melted the middle of the stack at 5000 K, held it at 3200 K for 4.5 ps, cooled it to 1400 K in 9 ps and then to 100 K, and relaxed it. r²SCAN at 500 eV (PAW, Γ point, dipole correction) then relaxed it for up to 12 steps, towards 0.12 eV/Å. Atoms tagged 0 stayed where the potentials put them, and those tagged 2 moved as one body. The undoped stacks' and crystalline oxides' values were calculated beforehand in the DFT code, with the same PAW files. A threshold shift is the vacuum step of a blank, which is the same stack with a layer of HfO₂, less this stack's.", "check_against_measurements": "This method missed its check: for six elements, differences between mean shifts were 0.32 V off, where 0.25 was allowed and predicting no change gives 0.44. That supports a large change's direction, and not its size. The other quantities are unchecked. No measured shift was compared for In.", "limits": "There is no silicon channel, gate metal or fixed charge, and the layer was put at the interface by hand. The potentials have no explicit long-range electrostatics. PET-MAD's energies favour large dipoles more than r²SCAN's do, so it probably exaggerates differences between layers. The slab's free faces can set its gap. The melt's height is fixed by an assumed volume for each oxide, which the added thickness mostly repeats.", "note": "This is one small glass. Its step scatters from glass to glass by 0.6 to 1.2 V, depending on the layer, so only the mean of many is a prediction. A state's shares are as the DFT code divides it among the atoms, and another division would give other shares.", "zero_of_the_shifts": "The blank only adds HfO₂ to HfO₂, which should shift nothing, yet its vacuum step lies 0.26 ± 0.05 V from that of the stack with no layer, for an unknown cause. So the zero of these shifts is unsure by about that much, and those from the blank were mostly more negative than the measured ones. This layer's mean shift is negative from the blank and positive from the stack with no layer, so the calculation doesn't show which way it moves a threshold.", "threshold_shift_of_all_cells_V": {"mean": -0.026, "standard_error": 0.066, "cells": 124, "mean_from_the_stack_with_no_layer": 0.25}, "r2SCAN": {"vacuum_step_hafnia_less_silica_eV": -1.772, "slab_gap_eV": 2.726, "highest_filled_state_shares": {"O": 0.96, "Si": 0.02, "Hf": 0.0, "In": 0.02}, "lowest_empty_state_shares": {"O": 0.54, "Si": 0.03, "Hf": 0.04, "In": 0.39}, "threshold_shift_V": 0.482, "largest_force_left_eV_per_angstrom": 0.057, "dopants": {"In": {"effective_coordination_number": 4.75, "oxygen_bond_angstrom": 2.121, "share_of_its_oxygens_on_Si": 0.56, "share_of_its_oxygens_on_Hf": 0.52}}, "Si_O_Si_bridges": 39, "oxygens_on_one_Si": 18, "O_O_bonds": 0}, "structure_from_the_learned_potentials": {"cell_angstrom": [10.5, 10.5, 29.0], "elements": "O O O Si O Si Si Si Si O O O Si O O Si O O Si O Si O O Si O Si O Si O Si O O O O O Si O O Si O Si O O O O O O Si O O O O O O O Si O Si Si Si Si O Si O O O O O Si O O O O Hf O Hf Hf O O O O O O O O O Hf Hf O O O Hf O Hf O O O O Hf O Hf O O O Hf O Hf Hf O O O O Hf Hf Hf O Hf Hf O Hf O O O Hf Hf Hf O O O Hf O Hf O O O O O O O O Hf O O O O O O In In In O In O In O In O In O O O O In O", "tags": "10100111100101111100001100001000111111010101001000010001111010110101010022122122122221112121112222212211211121221221111211112212122111212111122211111111111111111111", "positions_angstrom": [[5.213, 1.47, 13.538], [8.64, 5.703, 7.563], [1.956, 9.701, 9.145], [5.654, 4.928, 6.753], [6.681, 10.021, 8.863], [6.048, 0.995, 9.175], [2.835, 6.266, 11.472], [5.465, 2.89, 14.342], [1.6, 4.791, 9.293], [6.353, 4.644, 8.2], [8.553, 8.902, 7.445], [1.627, 2.065, 12.447], [1.719, 0.686, 8.544], [8.91, 0.966, 12.12], [9.733, 6.392, 11.074], [9.56, 10.16, 11.354], [4.618, 0.687, 9.893], [0.622, 10.301, 11.641], [2.967, 1.622, 5.975], [2.766, 3.223, 5.664], [8.082, 9.222, 8.942], [2.188, 3.916, 8.033], [7.876, 7.869, 9.85], [1.834, 0.845, 11.391], [8.873, 7.211, 5.416], [7.969, 4.474, 8.41], [9.904, 9.843, 5.404], [2.728, 4.519, 6.618], [0.454, 4.135, 10.253], [0.227, 0.651, 5.945], [0.451, 7.987, 6.786], [4.494, 1.259, 5.482], [9.328, 4.17, 12.433], [9.185, 10.114, 9.776], [8.368, 4.469, 9.952], [2.727, 8.314, 9.411], [1.662, 1.538, 9.919], [7.481, 6.651, 12.324], [8.563, 2.838, 6.022], [3.139, 10.446, 11.744], [8.208, 5.837, 5.992], [6.878, 1.712, 10.352], [2.876, 1.287, 7.569], [0.794, 8.176, 15.992], [8.455, 3.114, 7.636], [5.592, 3.574, 5.888], [9.776, 3.524, 17.491], [9.53, 8.482, 6.232], [0.432, 0.506, 7.561], [6.58, 5.996, 5.945], [1.726, 0.815, 5.283], [2.089, 7.522, 10.687], [4.114, 5.325, 6.879], [0.811, 6.047, 8.572], [7.326, 1.817, 5.607], [8.492, 7.406, 11.294], [5.673, 9.581, 11.903], [4.431, 9.927, 10.886], [9.878, 7.411, 16.032], [1.43, 6.865, 7.32], [8.708, 10.224, 15.265], [1.761, 5.754, 6.169], [9.624, 4.774, 10.946], [2.886, 5.168, 10.218], [8.563, 4.352, 5.336], [4.104, 3.662, 14.596], [5.712, 1.647, 7.72], [4.225, 8.644, 9.926], [5.797, 2.002, 6.15], [8.988, 8.795, 12.025], [2.737, 7.598, 7.95], [9.898, 2.016, 5.641], [8.117, 3.119, 21.904], [9.59, 10.118, 23.288], [4.448, 4.576, 19.174], [9.592, 3.118, 23.288], [1.753, 8.368, 22.185], [6.307, 8.368, 19.986], [0.386, 4.866, 23.656], [2.866, 6.618, 21.901], [7.826, 4.716, 16.154], [5.587, 6.62, 21.707], [8.445, 1.369, 23.717], [3.194, 4.868, 23.715], [8.115, 6.621, 21.905], [9.548, 5.0, 19.599], [2.634, 5.09, 18.332], [5.514, 6.513, 19.554], [0.386, 8.368, 23.659], [1.211, 10.181, 17.945], [5.586, 10.118, 21.708], [2.78, 1.193, 18.323], [4.254, 6.657, 12.095], [10.433, 6.89, 19.636], [0.34, 3.117, 21.7], [5.634, 1.367, 23.664], [2.868, 3.118, 21.9], [8.446, 8.37, 23.717], [4.34, 3.117, 23.291], [6.708, 1.276, 20.098], [7.003, 1.369, 22.192], [3.193, 1.369, 23.714], [6.577, 3.775, 13.584], [8.624, 0.66, 16.592], [7.005, 4.869, 22.191], [5.104, 8.716, 14.892], [8.112, 5.121, 18.135], [10.484, 10.219, 19.668], [0.337, 10.117, 21.702], [4.65, 1.754, 18.614], [0.338, 6.618, 21.702], [8.446, 4.87, 23.716], [5.708, 10.174, 19.325], [7.001, 8.369, 22.194], [1.755, 4.866, 22.185], [1.633, 1.298, 20.055], [0.154, 4.447, 15.895], [7.995, 2.552, 16.469], [6.851, 4.973, 20.025], [4.337, 10.117, 23.292], [1.386, 8.476, 20.154], [3.744, 9.94, 19.095], [9.62, 1.478, 19.481], [7.936, 5.128, 14.075], [1.754, 1.368, 22.185], [9.591, 6.618, 23.288], [9.49, 6.605, 17.42], [5.635, 4.867, 23.661], [1.886, 5.032, 16.472], [4.338, 6.616, 23.291], [5.589, 3.117, 21.707], [5.794, 3.081, 19.581], [6.682, 6.574, 14.711], [3.93, 6.907, 18.387], [3.193, 8.368, 23.713], [6.714, 6.596, 17.935], [0.385, 1.369, 23.656], [9.385, 8.568, 19.487], [1.6, 4.779, 20.056], [8.693, 8.586, 15.746], [0.231, 3.138, 19.483], [2.865, 10.118, 21.901], [8.114, 10.119, 21.904], [5.633, 8.368, 23.666], [7.226, 3.246, 18.205], [8.97, 3.147, 14.797], [1.386, 6.72, 18.337], [6.465, 7.898, 16.308], [6.797, 0.881, 12.288], [5.242, 0.192, 15.466], [0.982, 3.196, 14.643], [10.116, 2.276, 13.273], [3.127, 0.478, 16.277], [2.537, 8.429, 18.402], [9.795, 6.145, 14.939], [2.512, 3.816, 13.411], [10.172, 0.14, 14.591], [5.686, 7.651, 13.112], [6.075, 2.237, 15.765], [1.917, 5.552, 12.606], [7.413, 10.483, 14.343], [6.054, 9.762, 17.344], [1.294, 10.164, 15.772], [1.896, 3.017, 18.18]]}, "structure_after_r2SCAN": {"cell_angstrom": [10.5, 10.5, 29.0], "elements": "O O O Si O Si Si Si Si O O O Si O O Si O O Si O Si O O Si O Si O Si O Si O O O O O Si O O Si O Si O O O O O O Si O O O O O O O Si O Si Si Si Si O Si O O O O O Si O O O O Hf O Hf Hf O O O O O O O O O Hf Hf O O O Hf O Hf O O O O Hf O Hf O O O Hf O Hf Hf O O O O Hf Hf Hf O Hf Hf O Hf O O O Hf Hf Hf O O O Hf O Hf O O O O O O O O Hf O O O O O O In In In O In O In O In O In O O O O In O", "tags": "10100111100101111100001100001000111111010101001000010001111010110101010022122122122221112121112222212211211121221221111211112212122111212111122211111111111111111111", "positions_angstrom": [[5.031, 1.71, 13.351], [8.64, 5.703, 7.563], [1.947, 9.711, 9.145], [5.654, 4.928, 6.753], [6.681, 10.021, 8.863], [6.038, 0.997, 9.148], [2.744, 6.297, 11.454], [5.326, 3.114, 14.174], [1.591, 4.79, 9.282], [6.353, 4.644, 8.2], [8.553, 8.902, 7.445], [1.542, 2.099, 12.447], [1.719, 0.686, 8.544], [8.839, 1.06, 12.004], [9.72, 6.471, 11.039], [9.503, 10.22, 11.335], [4.591, 0.726, 9.85], [0.568, 10.332, 11.647], [2.967, 1.622, 5.975], [2.766, 3.223, 5.664], [8.082, 9.222, 8.942], [2.188, 3.916, 8.033], [7.847, 7.876, 9.821], [1.768, 0.884, 11.388], [8.873, 7.211, 5.416], [7.969, 4.474, 8.41], [9.904, 9.843, 5.404], [2.728, 4.519, 6.618], [0.433, 4.163, 10.247], [0.227, 0.651, 5.945], [0.451, 7.987, 6.786], [4.494, 1.259, 5.482], [9.283, 4.29, 12.395], [9.186, 10.119, 9.752], [8.358, 4.505, 9.948], [2.708, 8.322, 9.399], [1.622, 1.555, 9.907], [7.396, 6.728, 12.229], [8.563, 2.838, 6.022], [3.085, 10.495, 11.718], [8.208, 5.837, 5.992], [6.844, 1.792, 10.283], [2.876, 1.287, 7.569], [0.571, 8.461, 15.693], [8.455, 3.114, 7.636], [5.592, 3.574, 5.888], [9.549, 3.889, 17.29], [9.53, 8.482, 6.232], [0.432, 0.506, 7.561], [6.58, 5.996, 5.945], [1.726, 0.815, 5.283], [2.032, 7.553, 10.657], [4.114, 5.325, 6.879], [0.811, 6.047, 8.572], [7.326, 1.817, 5.607], [8.465, 7.464, 11.263], [5.632, 9.689, 11.846], [4.372, 9.991, 10.847], [9.667, 7.684, 15.764], [1.43, 6.865, 7.32], [8.507, 10.487, 15.106], [1.761, 5.754, 6.169], [9.616, 4.854, 10.911], [2.856, 5.182, 10.224], [8.563, 4.352, 5.336], [3.971, 3.86, 14.532], [5.712, 1.647, 7.72], [4.194, 8.67, 9.936], [5.797, 2.002, 6.15], [8.918, 8.859, 12.01], [2.737, 7.598, 7.95], [9.898, 2.016, 5.641], [7.759, 3.56, 21.61], [9.233, 10.56, 22.994], [4.161, 5.029, 18.894], [9.235, 3.56, 22.995], [1.396, 8.809, 21.891], [6.009, 8.799, 19.716], [0.029, 5.308, 23.362], [2.509, 7.059, 21.607], [7.597, 4.972, 15.947], [5.23, 7.061, 21.413], [8.088, 1.811, 23.423], [2.836, 5.31, 23.421], [7.757, 7.063, 21.611], [9.258, 5.404, 19.362], [2.367, 5.515, 18.042], [5.231, 6.937, 19.268], [0.028, 8.81, 23.365], [0.935, 10.594, 17.636], [5.228, 10.56, 21.414], [2.492, 1.62, 17.999], [4.155, 6.67, 12.092], [10.146, 7.293, 19.319], [-0.018, 3.559, 21.407], [5.277, 1.809, 23.37], [2.511, 3.56, 21.606], [8.088, 8.812, 23.423], [3.982, 3.558, 22.997], [6.373, 1.705, 19.818], [6.646, 1.811, 21.898], [2.835, 1.81, 23.42], [6.402, 3.992, 13.374], [8.439, 0.901, 16.442], [6.647, 5.311, 21.897], [4.855, 8.981, 14.681], [7.841, 5.479, 17.898], [10.176, 10.637, 19.348], [-0.02, 10.558, 21.408], [4.344, 2.198, 18.296], [-0.02, 7.06, 21.408], [8.089, 5.312, 23.422], [5.399, 10.598, 19.057], [6.644, 8.811, 21.9], [1.398, 5.308, 21.891], [1.314, 1.737, 19.744], [-0.034, 4.703, 15.667], [7.827, 2.81, 16.35], [6.538, 5.385, 19.754], [3.98, 10.559, 22.998], [1.075, 8.914, 19.856], [3.44, 10.393, 18.848], [9.305, 1.894, 19.189], [7.753, 5.338, 13.904], [1.397, 1.81, 21.891], [9.233, 7.06, 22.994], [9.26, 6.931, 17.172], [5.277, 5.309, 23.367], [1.656, 5.436, 16.17], [3.98, 7.058, 22.997], [5.232, 3.559, 21.413], [5.478, 3.503, 19.294], [6.516, 6.833, 14.563], [3.687, 7.36, 18.074], [2.835, 8.81, 23.419], [6.479, 6.972, 17.694], [0.028, 1.811, 23.362], [9.102, 8.976, 19.149], [1.306, 5.21, 19.761], [8.474, 8.854, 15.518], [-0.038, 3.536, 19.216], [2.508, 10.56, 21.607], [7.757, 10.561, 21.61], [5.276, 8.81, 23.372], [6.96, 3.617, 17.99], [8.792, 3.357, 14.674], [1.144, 7.138, 18.063], [6.223, 8.235, 16.084], [6.703, 1.046, 12.206], [4.985, 0.466, 15.238], [0.834, 3.303, 14.606], [9.975, 2.388, 13.207], [2.911, 0.803, 15.999], [2.274, 8.858, 18.149], [9.589, 6.397, 14.707], [2.37, 3.881, 13.357], [9.95, 0.415, 14.41], [5.54, 7.818, 12.979], [5.963, 2.461, 15.571], [1.768, 5.616, 12.556], [7.216, 10.744, 14.185], [5.785, 10.122, 17.104], [1.124, 10.421, 15.485], [1.631, 3.448, 17.887]]}, "run_times": ["melt and quench of 2 cells with the learned potential PET-MAD, 64 runs (164 atoms): 2,241 to 4,167 s each on 4 vCPUs (AMD EPYC, Intel Xeon).", "r²SCAN relaxation, 127 runs (164 atoms): 98 to 1,196 s each on 16 vCPUs (AMD EPYC, Intel Xeon).", "HSE06 single point, 4 runs (164 atoms): 420 to 508 s each on 16 vCPUs (AMD EPYC)."]}